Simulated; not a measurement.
{"formula": "CaTi2O5", "space_group": "Cmcm", "property": "band gap", "method": {"name": "HSE06, without phonons or spin–orbit coupling, but for the values that name the coupling", "program": "dft"}, "notes": ["Coordinates of k are in the reciprocal axes of the conventional cell."], "structure": {"cell": {"a": 3.769, "b": 11.017, "c": 11.428}, "sites": [["Ca", "4c", 0, 0.095, 0.25], ["Ti", "8f", 0, 0.2065, 0.5973], ["O", "4c", 0, 0.7126, 0.25], ["O", "8f", 0, 0.0567, 0.6201], ["O", "8f", 0, 0.2378, 0.0758]], "relaxed_in": "r²SCAN", "starting_structure": "a calculated one from the Materials Project"}, "values": {"band_gap_eV": 4.69, "gap_type": "indirect", "valence_top_at": "Γ", "conduction_bottom_at": "zone-boundary point k = (0, 1, 0)", "least_direct_gap_eV": 4.73, "least_direct_gap_at": "Γ", "band_gap_with_spin_orbit_eV": 4.69}, "ground_state": {"method": "r²SCAN", "program": "dft", "energy_above_hull_meV_per_atom": 108, "band_gap_eV": 3.38, "magnetic_order": "none"}, "notes_on_the_results": {"notes": ["Spin–orbit coupling doesn't change the gap in r²SCAN on this structure, and so is taken not to change HSE06's.", "The remaining notes are on the crystal's structure and ground state.", "The crystal lies 108 meV per atom above another structure of this formula, one built by analogy with a form of CaGe₂O₅, in space group Pbam."], "on_the_method": {"known_error": "In our tests on 35 oxides of early transition metals to which it gave over 4 eV, HSE06's gap was always wider than the measured one, mostly an edge of absorption, by 1.0 eV on average."}}, "run_times": {"this_property": ["HSE06 single point with band energies (16 atoms, 24 k-points, bands at 3 k-points): 16 s on 16 vCPUs (AMD EPYC).", "r²SCAN+SOC single point with band energies (16 atoms, 40 k-points, with a search for the band edges over many further k-points): 25 s on 16 vCPUs (AMD EPYC).", "Together these used 11 vCPU-minutes.", "Of these, the runs added for a study of the band edges with spin–orbit coupling (methods run: r²SCAN+SOC) used 6.7 vCPU-minutes.", "A calculation may also rest on runs that weren't added for it."]}}